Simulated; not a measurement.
{"material": "amorphous Si₀.₈Sc₀.₂O₁.₉ on GaN", "family": "amorphous insulators on GaN and silicon carbide", "design": {"channel": "GaN", "host": "Si", "guest": "Sc", "share": 0.2, "nitrogen": 0}, "what": "one periodic stack of amorphous Si₀.₈Sc₀.₂O₁.₉ and GaN(0001), with two interfaces", "formula": "Ga120Sc8H18N120O85Si32", "method": "Quenched from the melt with the learned potential PET-MAD, and partly relaxed in r²SCAN with the channel's inner planes held. The barriers use this stack's line-up, HSE06 edges for the channel, and dielectric-dependent PBE0 edges for the vibrating glass. The channel is two mirrored halves, whose backs are capped with hydrogen and face each other across a gap.", "check_against_measurements": {"summary": "Barriers for holes were compared with 18 photoemission values from three groups, mostly of simple oxides on GaN. A change of insulator within one group's values was 0.63 eV off, against 1.03 eV for predicting no change, but among the metal oxides alone it was hardly better than predicting no change. Barriers for electrons failed the same check (1.6 eV off, no better than no change), and oxynitrides, the interface's own dipole and the other properties are unchecked.", "properties": {"barrier for holes": {"bar": "missed, with an error in a change of 0.63 eV, where 0.5 was allowed and predicting no change gives 1.03", "least_change_taken_as_resolved": "0.65 eV"}}, "failed": {"barrier for electrons": "an error in a change of 1.63 eV, against a bar of 0.50 and 1.60 for predicting no change"}}, "known_limit": "Against 12 measured cases on GaN and SiC, ten of this method's conduction edges were within about 0.8 eV, as often high as low. MgO's was about 3 eV too low, and that of an oxide of Al and Ti 1.5 eV too high. So a change in the barrier for electrons between insulators was no better than predicting none.", "caveats": ["By our own rule, a cell is partly crystallised if its cations' strongest Bragg peak is over half a perfect crystal's. Glassy ones have 0.15 to 0.4 of it, and some lie between.", "The hybrid's gaps of these glasses can miss those of real films by about 2 eV either way. Silica's is 9.9 eV against a measured 8.9 (Afanas'ev and Stesmans, 2000), and MgO's barriers on GaN are 2.3 eV for holes and 0.1 for electrons, against a measured 1.2 and 2.8 (Supardan and colleagues, 2019)."], "against_photoemission": "This very pair wasn't compared. In the check's SiO₂ on GaN, the barrier for holes is within 0.1 eV of the median of 2 series of measurements (whose values span 1.2 eV). This design may miss by another amount.", "quench_ps": 13.8, "partly_crystallised": false, "strongest_bragg_peak_of_the_cations": 0.28, "barriers_ev": {"electrons": 4.384, "holes": 1.515}, "r2scan_gap_at_one_k_point_ev": 1.991, "largest_force_left_ev_angstrom": 0.117, "structure_from_learned_potential": {"lattice_angstrom": [[9.567, 5.524, 0.0], [-9.567, 5.524, 0.0], [0.0, 0.0, 47.945]], "sites_fractional": [["Ga", 0.9985, 0.4993, 0.5857], ["Ga", 0.1644, 0.835, 0.5844], ["Ga", 0.9998, 0.0038, 0.5871], ["Ga", 0.1706, 0.335, 0.5901], ["Ga", 0.3276, 0.6641, 0.5861], ["Ga", 0.3387, 0.1653, 0.5864], ["Ga", 0.4869, 0.487, 0.5883], ["Ga", 0.6613, 0.8301, 0.5828], ["Ga", 0.4983, 0.9952, 0.5846], ["Ga", 0.6688, 0.3306, 0.5834], ["Ga", 0.8364, 0.6662, 0.5845], ["Ga", 0.8323, 0.1647, 0.5784], ["N", 0.1615, 0.6655, 0.5718], ["N", 0.335, 0.0018, 0.5712], ["N", 0.1712, 0.1696, 0.5745], ["N", 0.3308, 0.4988, 0.5725], ["N", 0.4925, 0.828, 0.5712], ["N", 0.5009, 0.3319, 0.5722], ["N", 0.6612, 0.6575, 0.5739], ["N", 0.8328, 0.9978, 0.571], ["N", 0.6657, 0.1625, 0.5699], ["N", 0.8337, 0.4973, 0.5713], ["N", 0.999, 0.8397, 0.5716], ["N", 0.0007, 0.3331, 0.5724], ["Ga", 0.1664, 0.6668, 0.5313], ["Ga", 0.3336, 0.0009, 0.531], ["Ga", 0.1677, 0.1678, 0.5326], ["Ga", 0.3331, 0.4997, 0.532], ["Ga", 0.4979, 0.8324, 0.5309], ["Ga", 0.4994, 0.3334, 0.5314], ["Ga", 0.6652, 0.6637, 0.5319], ["Ga", 0.8341, 0.9986, 0.5301], ["Ga", 0.6653, 0.1659, 0.5297], ["Ga", 0.834, 0.4997, 0.5308], ["Ga", 0.0004, 0.835, 0.5312], ["Ga", 0.0025, 0.3354, 0.531], ["N", 0.0, 0.5, 0.5177], ["N", 0.1667, 0.8333, 0.5177], ["N", 0.0, 0.0, 0.5177], ["N", 0.1667, 0.3333, 0.5177], ["N", 0.3333, 0.6667, 0.5177], ["N", 0.3333, 0.1667, 0.5177], ["N", 0.5, 0.5, 0.5177], ["N", 0.6667, 0.8333, 0.5177], ["N", 0.5, 0.0, 0.5177], ["N", 0.6667, 0.3333, 0.5177], ["N", 0.8333, 0.6667, 0.5177], ["N", 0.8333, 0.1667, 0.5177], ["Ga", 0.0, 0.5, 0.4769], ["Ga", 0.1667, 0.8333, 0.4769], ["Ga", 0.0, 0.0, 0.4769], ["Ga", 0.1667, 0.3333, 0.4769], ["Ga", 0.3333, 0.6667, 0.4769], ["Ga", 0.3333, 0.1667, 0.4769], ["Ga", 0.5, 0.5, 0.4769], ["Ga", 0.6667, 0.8333, 0.4769], ["Ga", 0.5, 0.0, 0.4769], ["Ga", 0.6667, 0.3333, 0.4769], ["Ga", 0.8333, 0.6667, 0.4769], ["Ga", 0.8333, 0.1667, 0.4769], ["N", 0.1667, 0.6667, 0.4635], ["N", 0.3333, 1.0, 0.4635], ["N", 0.1667, 0.1667, 0.4635], ["N", 0.3333, 0.5, 0.4635], ["N", 0.5, 0.8333, 0.4635], ["N", 0.5, 0.3333, 0.4635], ["N", 0.6667, 0.6667, 0.4635], ["N", 0.8333, 1.0, 0.4635], ["N", 0.6667, 0.1667, 0.4635], ["N", 0.8333, 0.5, 0.4635], ["N", 0.0, 0.8333, 0.4635], ["N", 1.0, 0.3333, 0.4635], ["Ga", 0.1667, 0.6667, 0.4227], ["Ga", 0.3333, 1.0, 0.4227], ["Ga", 0.1667, 0.1667, 0.4227], ["Ga", 0.3333, 0.5, 0.4227], ["Ga", 0.5, 0.8333, 0.4227], ["Ga", 0.5, 0.3333, 0.4227], ["Ga", 0.6667, 0.6667, 0.4227], ["Ga", 0.8333, 1.0, 0.4227], ["Ga", 0.6667, 0.1667, 0.4227], ["Ga", 0.8333, 0.5, 0.4227], ["Ga", 0.0, 0.8333, 0.4227], ["Ga", 1.0, 0.3333, 0.4227], ["N", 0.0, 0.5, 0.4093], ["N", 0.1667, 0.8333, 0.4093], ["N", 0.0, 0.0, 0.4093], ["N", 0.1667, 0.3333, 0.4093], ["N", 0.3333, 0.6667, 0.4093], ["N", 0.3333, 0.1667, 0.4093], ["N", 0.5, 0.5, 0.4093], ["N", 0.6667, 0.8333, 0.4093], ["N", 0.5, 0.0, 0.4093], ["N", 0.6667, 0.3333, 0.4093], ["N", 0.8333, 0.6667, 0.4093], ["N", 0.8333, 0.1667, 0.4093], ["Ga", 0.0, 0.5, 0.3685], ["Ga", 0.1667, 0.8333, 0.3685], ["Ga", 0.0, 0.0, 0.3685], ["Ga", 0.1667, 0.3333, 0.3685], ["Ga", 0.3333, 0.6667, 0.3685], ["Ga", 0.3333, 0.1667, 0.3685], ["Ga", 0.5, 0.5, 0.3685], ["Ga", 0.6667, 0.8333, 0.3685], ["Ga", 0.5, 0.0, 0.3685], ["Ga", 0.6667, 0.3333, 0.3685], ["Ga", 0.8333, 0.6667, 0.3685], ["Ga", 0.8333, 0.1667, 0.3685], ["N", 0.1667, 0.6667, 0.3552], ["N", 0.3333, 1.0, 0.3552], ["N", 0.1667, 0.1667, 0.3552], ["N", 0.3333, 0.5, 0.3552], ["N", 0.5, 0.8333, 0.3552], ["N", 0.5, 0.3333, 0.3552], ["N", 0.6667, 0.6667, 0.3552], ["N", 0.8333, 1.0, 0.3552], ["N", 0.6667, 0.1667, 0.3552], ["N", 0.8333, 0.5, 0.3552], ["N", 0.0, 0.8333, 0.3552], ["N", 1.0, 0.3333, 0.3552], ["H", 0.3333, 1.0, 0.3339], ["H", 0.1667, 0.1667, 0.3339], ["H", 0.3333, 0.5, 0.3339], ["H", 0.5, 0.8333, 0.3339], ["H", 0.6667, 0.6667, 0.3339], ["H", 0.6667, 0.1667, 0.3339], ["H", 0.8333, 0.5, 0.3339], ["H", 0.0, 0.8333, 0.3339], ["H", 1.0, 0.3333, 0.3339], ["Ga", 0.0085, 0.5062, 0.9975], ["Ga", 0.1755, 0.8376, 0.9958], ["Ga", 0.9942, 0.9996, 0.9985], ["Ga", 0.165, 0.335, 0.0007], ["Ga", 0.3346, 0.6699, 0.0039], ["Ga", 0.3288, 0.1676, 0.9999], ["Ga", 0.4946, 0.5, 0.0007], ["Ga", 0.6627, 0.8356, 0.0013], ["Ga", 0.4975, 0.0008, 0.9993], ["Ga", 0.6635, 0.3328, 0.0041], ["Ga", 0.8354, 0.671, 0.0056], ["Ga", 0.834, 0.1652, 0.9992], ["N", 0.1671, 0.6722, 0.0136], ["N", 0.3331, 0.0038, 0.0132], ["N", 0.1603, 0.1649, 0.013], ["N", 0.3317, 0.5, 0.0159], ["N", 0.5007, 0.8389, 0.0149], ["N", 0.4995, 0.3353, 0.0134], ["N", 0.6661, 0.6673, 0.013], ["N", 0.8308, 0.9992, 0.0148], ["N", 0.6667, 0.1682, 0.0123], ["N", 0.8338, 0.5007, 0.0116], ["N", 0.0058, 0.8356, 0.0115], ["N", 0.9961, 0.3359, 0.0125], ["Ga", 0.1664, 0.6681, 0.0539], ["Ga", 0.3331, 0.9999, 0.0536], ["Ga", 0.1654, 0.1664, 0.0538], ["Ga", 0.3326, 0.4995, 0.0553], ["Ga", 0.5004, 0.8345, 0.0549], ["Ga", 0.4986, 0.3331, 0.0546], ["Ga", 0.6651, 0.6669, 0.0547], ["Ga", 0.8337, 0.0002, 0.0544], ["Ga", 0.6667, 0.165, 0.0541], ["Ga", 0.8348, 0.4995, 0.0547], ["Ga", 0.004, 0.8364, 0.0537], ["Ga", 0.9996, 0.3337, 0.0535], ["N", 0.0, 0.5, 0.0675], ["N", 0.1667, 0.8333, 0.0675], ["N", 0.0, 0.0, 0.0675], ["N", 0.1667, 0.3333, 0.0675], ["N", 0.3333, 0.6667, 0.0675], ["N", 0.3333, 0.1667, 0.0675], ["N", 0.5, 0.5, 0.0675], ["N", 0.6667, 0.8333, 0.0675], ["N", 0.5, 0.0, 0.0675], ["N", 0.6667, 0.3333, 0.0675], ["N", 0.8333, 0.6667, 0.0675], ["N", 0.8333, 0.1667, 0.0675], ["Ga", 0.0, 0.5, 0.1083], ["Ga", 0.1667, 0.8333, 0.1083], ["Ga", 0.0, 0.0, 0.1083], ["Ga", 0.1667, 0.3333, 0.1083], ["Ga", 0.3333, 0.6667, 0.1083], ["Ga", 0.3333, 0.1667, 0.1083], ["Ga", 0.5, 0.5, 0.1083], ["Ga", 0.6667, 0.8333, 0.1083], ["Ga", 0.5, 0.0, 0.1083], ["Ga", 0.6667, 0.3333, 0.1083], ["Ga", 0.8333, 0.6667, 0.1083], ["Ga", 0.8333, 0.1667, 0.1083], ["N", 0.1667, 0.6667, 0.1217], ["N", 0.3333, 1.0, 0.1217], ["N", 0.1667, 0.1667, 0.1217], ["N", 0.3333, 0.5, 0.1217], ["N", 0.5, 0.8333, 0.1217], ["N", 0.5, 0.3333, 0.1217], ["N", 0.6667, 0.6667, 0.1217], ["N", 0.8333, 1.0, 0.1217], ["N", 0.6667, 0.1667, 0.1217], ["N", 0.8333, 0.5, 0.1217], ["N", 0.0, 0.8333, 0.1217], ["N", 1.0, 0.3333, 0.1217], ["Ga", 0.1667, 0.6667, 0.1625], ["Ga", 0.3333, 1.0, 0.1625], ["Ga", 0.1667, 0.1667, 0.1625], ["Ga", 0.3333, 0.5, 0.1625], ["Ga", 0.5, 0.8333, 0.1625], ["Ga", 0.5, 0.3333, 0.1625], ["Ga", 0.6667, 0.6667, 0.1625], ["Ga", 0.8333, 1.0, 0.1625], ["Ga", 0.6667, 0.1667, 0.1625], ["Ga", 0.8333, 0.5, 0.1625], ["Ga", 0.0, 0.8333, 0.1625], ["Ga", 1.0, 0.3333, 0.1625], ["N", 0.0, 0.5, 0.1759], ["N", 0.1667, 0.8333, 0.1759], ["N", 0.0, 0.0, 0.1759], ["N", 0.1667, 0.3333, 0.1759], ["N", 0.3333, 0.6667, 0.1759], ["N", 0.3333, 0.1667, 0.1759], ["N", 0.5, 0.5, 0.1759], ["N", 0.6667, 0.8333, 0.1759], ["N", 0.5, 0.0, 0.1759], ["N", 0.6667, 0.3333, 0.1759], ["N", 0.8333, 0.6667, 0.1759], ["N", 0.8333, 0.1667, 0.1759], ["Ga", 0.0, 0.5, 0.2167], ["Ga", 0.1667, 0.8333, 0.2167], ["Ga", 0.0, 0.0, 0.2167], ["Ga", 0.1667, 0.3333, 0.2167], ["Ga", 0.3333, 0.6667, 0.2167], ["Ga", 0.3333, 0.1667, 0.2167], ["Ga", 0.5, 0.5, 0.2167], ["Ga", 0.6667, 0.8333, 0.2167], ["Ga", 0.5, 0.0, 0.2167], ["Ga", 0.6667, 0.3333, 0.2167], ["Ga", 0.8333, 0.6667, 0.2167], ["Ga", 0.8333, 0.1667, 0.2167], ["N", 0.1667, 0.6667, 0.23], ["N", 0.3333, 1.0, 0.23], ["N", 0.1667, 0.1667, 0.23], ["N", 0.3333, 0.5, 0.23], ["N", 0.5, 0.8333, 0.23], ["N", 0.5, 0.3333, 0.23], ["N", 0.6667, 0.6667, 0.23], ["N", 0.8333, 1.0, 0.23], ["N", 0.6667, 0.1667, 0.23], ["N", 0.8333, 0.5, 0.23], ["N", 0.0, 0.8333, 0.23], ["N", 1.0, 0.3333, 0.23], ["H", 0.3333, 1.0, 0.2513], ["H", 0.1667, 0.1667, 0.2513], ["H", 0.3333, 0.5, 0.2513], ["H", 0.5, 0.8333, 0.2513], ["H", 0.6667, 0.6667, 0.2513], ["H", 0.6667, 0.1667, 0.2513], ["H", 0.8333, 0.5, 0.2513], ["H", 0.0, 0.8333, 0.2513], ["H", 1.0, 0.3333, 0.2513], ["O", 0.3043, 0.9018, 0.858], ["Si", 0.7368, 0.834, 0.8957], ["Si", 0.5504, 0.1669, 0.6353], ["O", 0.3189, 0.9186, 0.6703], ["Sc", 0.4875, 0.7747, 0.9321], ["O", 0.6509, 0.2124, 0.8963], ["O", 0.9481, 0.3643, 0.8666], ["O", 0.4923, 0.0365, 0.7133], ["O", 0.6673, 0.6064, 0.6926], ["O", 0.5314, 0.3828, 0.6617], ["O", 0.2459, 0.5271, 0.7459], ["O", 0.5014, 0.771, 0.7781], ["O", 0.1812, 0.3804, 0.964], ["Si", 0.7137, 0.5454, 0.7921], ["Sc", 0.4156, 0.4892, 0.8916], ["O", 0.4714, 0.2595, 0.7102], ["Si", 0.9761, 0.9825, 0.6542], ["O", 0.8261, 0.7602, 0.9038], ["Si", 0.3268, 0.5089, 0.954], ["Si", 0.4333, 0.7209, 0.8084], ["O", 0.8335, 0.6984, 0.8068], ["Si", 0.8469, 0.6321, 0.8942], ["O", 0.4645, 0.5005, 0.9637], ["O", 0.972, 0.6402, 0.913], ["O", 0.1864, 0.5191, 0.672], ["O", 0.0755, 0.7264, 0.8262], ["O", 0.0903, 0.489, 0.9112], ["Si", 0.6913, 0.3395, 0.9173], ["O", 0.1031, 0.2808, 0.7685], ["O", 0.5743, 0.7624, 0.6706], ["Sc", 0.7516, 0.2589, 0.8538], ["Sc", 0.4653, 0.0457, 0.8772], ["Si", 0.8252, 0.2572, 0.7291], ["O", 0.6319, 0.4403, 0.8176], ["O", 0.3958, 0.1691, 0.6288], ["O", 0.5729, 0.7177, 0.9001], ["O", 0.528, 0.0265, 0.6217], ["O", 0.1732, 0.627, 0.8634], ["O", 0.7491, 0.8578, 0.7133], ["Si", 0.1073, 0.1489, 0.7538], ["Si", 0.3299, 0.9312, 0.7042], ["Si", 0.6675, 0.5327, 0.6633], ["O", 0.0683, 0.7056, 0.6631], ["O", 0.7102, 0.4781, 0.8999], ["O", 0.3487, 0.2635, 0.8178], ["Si", 0.8671, 0.0206, 0.7096], ["Si", 0.2181, 0.7557, 0.8417], ["Sc", 0.9221, 0.9385, 0.8012], ["O", 0.9101, 0.6767, 0.6187], ["O", 0.3953, 0.8719, 0.9151], ["O", 0.671, 0.3077, 0.6208], ["O", 0.273, 0.7799, 0.7172], ["O", 0.9957, 0.0503, 0.6237], ["O", 0.835, 0.3851, 0.9337], ["O", 0.7761, 0.9616, 0.9178], ["O", 0.7997, 0.4819, 0.7766], ["Si", 0.8493, 0.3705, 0.7851], ["Si", 0.4074, 0.233, 0.9348], ["O", 0.6161, 0.5739, 0.7721], ["O", 0.8045, 0.5163, 0.662], ["Si", 0.1025, 0.4724, 0.8774], ["O", 0.8261, 0.1285, 0.9622], ["O", 0.9565, 0.0648, 0.6808], ["O", 0.8707, 0.6463, 0.8609], ["O", 0.5803, 0.1761, 0.668], ["Si", 0.6722, 0.7719, 0.6442], ["O", 0.0941, 0.0508, 0.7794], ["Si", 0.6199, 0.7206, 0.6998], ["Si", 0.9428, 0.5997, 0.6431], ["Si", 0.3833, 0.2949, 0.6466], ["Si", 0.6853, 0.936, 0.8408], ["O", 0.4607, 0.4374, 0.8547], ["O", 0.309, 0.7499, 0.8159], ["O", 0.369, 0.0796, 0.9203], ["O", 0.5297, 0.2264, 0.8519], ["O", 0.3828, 0.3258, 0.9128], ["O", 0.639, 0.6125, 0.637], ["Si", 0.1768, 0.8648, 0.6525], ["Si", 0.1641, 0.5052, 0.6389], ["O", 0.8004, 0.3088, 0.8154], ["O", 0.3207, 0.1911, 0.9632], ["O", 0.2096, 0.8711, 0.6204], ["O", 0.9371, 0.9621, 0.9622], ["O", 0.4811, 0.6521, 0.719], ["O", 0.2448, 0.0149, 0.7112], ["Si", 0.092, 0.4122, 0.7562], ["O", 0.0393, 0.5686, 0.9619], ["O", 0.6597, 0.8491, 0.9628], ["O", 0.0209, 0.4547, 0.781], ["O", 0.9933, 0.3716, 0.728], ["O", 0.2149, 0.8727, 0.9585], ["O", 0.4876, 0.991, 0.9615], ["O", 0.7921, 0.997, 0.8151], ["O", 0.7888, 0.2437, 0.7621], ["Si", 0.9454, 0.7453, 0.834], ["O", 0.1209, 0.3561, 0.6253], ["O", 0.3706, 0.381, 0.6205], ["O", 0.2353, 0.225, 0.731], ["O", 0.6545, 0.8542, 0.6196], ["O", 0.8302, 0.8357, 0.6556], ["O", 0.2926, 0.6354, 0.6233], ["Sc", 0.2798, 0.6155, 0.7068], ["O", 0.636, 0.0415, 0.8545], ["Si", 0.3565, 0.9491, 0.9401], ["Si", 0.5703, 0.1956, 0.7011], ["Sc", 0.2834, 0.3865, 0.8308], ["O", 0.2796, 0.2282, 0.6739], ["O", 0.2194, 0.4234, 0.87], ["Si", 0.4943, 0.3322, 0.8351], ["O", 0.7649, 0.8996, 0.8653], ["O", 0.366, 0.5489, 0.8056], ["O", 0.7943, 0.1144, 0.7139], ["O", 0.5762, 0.3048, 0.9422], ["O", 0.3567, 0.664, 0.9664], ["O", 0.1024, 0.9544, 0.6605], ["O", 0.9677, 0.0522, 0.7359], ["Sc", 0.456, 0.5957, 0.7612], ["Si", 0.8106, 0.9839, 0.951], ["O", 0.9915, 0.9071, 0.8357], ["Si", 0.9898, 0.5218, 0.9302], ["Si", 0.3031, 0.1809, 0.7057], ["O", 0.0102, 0.5088, 0.6277], ["O", 0.3476, 0.5619, 0.9224], ["O", 0.7237, 0.3005, 0.7133], ["O", 0.5467, 0.7859, 0.8336]]}, "structure_after_r2scan": {"lattice_angstrom": [[9.567, 5.524, 0.0], [-9.567, 5.524, 0.0], [0.0, 0.0, 47.945]], "sites_fractional": [["Ga", 0.9999, 0.4998, 0.5858], ["Ga", 0.1653, 0.8348, 0.5845], ["Ga", 0.0015, 0.0043, 0.5868], ["Ga", 0.1705, 0.3346, 0.5895], ["Ga", 0.3292, 0.6639, 0.586], ["Ga", 0.34, 0.1652, 0.5866], ["Ga", 0.4883, 0.4866, 0.5884], ["Ga", 0.6629, 0.8299, 0.5828], ["Ga", 0.4993, 0.9953, 0.5847], ["Ga", 0.6699, 0.3306, 0.5832], ["Ga", 0.838, 0.6662, 0.5845], ["Ga", 0.8324, 0.1645, 0.579], ["N", 0.1628, 0.6657, 0.5718], ["N", 0.3361, 0.0018, 0.5712], ["N", 0.1728, 0.17, 0.5742], ["N", 0.3324, 0.4982, 0.5724], ["N", 0.4943, 0.8282, 0.5712], ["N", 0.5017, 0.3316, 0.5722], ["N", 0.6629, 0.6576, 0.5738], ["N", 0.834, 0.9983, 0.571], ["N", 0.6664, 0.1625, 0.5698], ["N", 0.835, 0.4975, 0.5712], ["N", 0.0002, 0.8397, 0.5715], ["N", 0.0007, 0.3333, 0.5724], ["Ga", 0.1664, 0.6668, 0.5314], ["Ga", 0.3338, 0.001, 0.5311], ["Ga", 0.1682, 0.1679, 0.5325], ["Ga", 0.3334, 0.4998, 0.532], ["Ga", 0.498, 0.8325, 0.531], ["Ga", 0.4994, 0.3334, 0.5315], ["Ga", 0.6653, 0.6636, 0.532], ["Ga", 0.8341, 0.999, 0.5303], ["Ga", 0.6656, 0.1659, 0.5298], ["Ga", 0.8342, 0.4998, 0.5309], ["Ga", 0.0006, 0.835, 0.5312], ["Ga", 0.0021, 0.3352, 0.5312], ["N", 0.0, 0.5, 0.5177], ["N", 0.1667, 0.8333, 0.5177], ["N", 0.0, 0.0, 0.5177], ["N", 0.1667, 0.3333, 0.5177], ["N", 0.3333, 0.6667, 0.5177], ["N", 0.3333, 0.1667, 0.5177], ["N", 0.5, 0.5, 0.5177], ["N", 0.6667, 0.8333, 0.5177], ["N", 0.5, 0.0, 0.5177], ["N", 0.6667, 0.3333, 0.5177], ["N", 0.8333, 0.6667, 0.5177], ["N", 0.8333, 0.1667, 0.5177], ["Ga", 0.0, 0.5, 0.4769], ["Ga", 0.1667, 0.8333, 0.4769], ["Ga", 0.0, 0.0, 0.4769], ["Ga", 0.1667, 0.3333, 0.4769], ["Ga", 0.3333, 0.6667, 0.4769], ["Ga", 0.3333, 0.1667, 0.4769], ["Ga", 0.5, 0.5, 0.4769], ["Ga", 0.6667, 0.8333, 0.4769], ["Ga", 0.5, 0.0, 0.4769], ["Ga", 0.6667, 0.3333, 0.4769], ["Ga", 0.8333, 0.6667, 0.4769], ["Ga", 0.8333, 0.1667, 0.4769], ["N", 0.1667, 0.6667, 0.4635], ["N", 0.3333, 1.0, 0.4635], ["N", 0.1667, 0.1667, 0.4635], ["N", 0.3333, 0.5, 0.4635], ["N", 0.5, 0.8333, 0.4635], ["N", 0.5, 0.3333, 0.4635], ["N", 0.6667, 0.6667, 0.4635], ["N", 0.8333, 1.0, 0.4635], ["N", 0.6667, 0.1667, 0.4635], ["N", 0.8333, 0.5, 0.4635], ["N", 0.0, 0.8333, 0.4635], ["N", 1.0, 0.3333, 0.4635], ["Ga", 0.1667, 0.6667, 0.4227], ["Ga", 0.3333, 1.0, 0.4227], ["Ga", 0.1667, 0.1667, 0.4227], ["Ga", 0.3333, 0.5, 0.4227], ["Ga", 0.5, 0.8333, 0.4227], ["Ga", 0.5, 0.3333, 0.4227], ["Ga", 0.6667, 0.6667, 0.4227], ["Ga", 0.8333, 1.0, 0.4227], ["Ga", 0.6667, 0.1667, 0.4227], ["Ga", 0.8333, 0.5, 0.4227], ["Ga", 0.0, 0.8333, 0.4227], ["Ga", 1.0, 0.3333, 0.4227], ["N", 0.0, 0.5, 0.4093], ["N", 0.1667, 0.8333, 0.4093], ["N", 0.0, 0.0, 0.4093], ["N", 0.1667, 0.3333, 0.4093], ["N", 0.3333, 0.6667, 0.4093], ["N", 0.3333, 0.1667, 0.4093], ["N", 0.5, 0.5, 0.4093], ["N", 0.6667, 0.8333, 0.4093], ["N", 0.5, 0.0, 0.4093], ["N", 0.6667, 0.3333, 0.4093], ["N", 0.8333, 0.6667, 0.4093], ["N", 0.8333, 0.1667, 0.4093], ["Ga", 0.0, 0.5, 0.3685], ["Ga", 0.1667, 0.8333, 0.3685], ["Ga", 0.0, 0.0, 0.3685], ["Ga", 0.1667, 0.3333, 0.3685], ["Ga", 0.3333, 0.6667, 0.3685], ["Ga", 0.3333, 0.1667, 0.3685], ["Ga", 0.5, 0.5, 0.3685], ["Ga", 0.6667, 0.8333, 0.3685], ["Ga", 0.5, 0.0, 0.3685], ["Ga", 0.6667, 0.3333, 0.3685], ["Ga", 0.8333, 0.6667, 0.3685], ["Ga", 0.8333, 0.1667, 0.3685], ["N", 0.1667, 0.6667, 0.3552], ["N", 0.3333, 1.0, 0.3552], ["N", 0.1667, 0.1667, 0.3552], ["N", 0.3333, 0.5, 0.3552], ["N", 0.5, 0.8333, 0.3552], ["N", 0.5, 0.3333, 0.3552], ["N", 0.6667, 0.6667, 0.3552], ["N", 0.8333, 1.0, 0.3552], ["N", 0.6667, 0.1667, 0.3552], ["N", 0.8333, 0.5, 0.3552], ["N", 0.0, 0.8333, 0.3552], ["N", 1.0, 0.3333, 0.3552], ["H", 0.3333, 1.0, 0.3339], ["H", 0.1667, 0.1667, 0.3339], ["H", 0.3333, 0.5, 0.3339], ["H", 0.5, 0.8333, 0.3339], ["H", 0.6667, 0.6667, 0.3339], ["H", 0.6667, 0.1667, 0.3339], ["H", 0.8333, 0.5, 0.3339], ["H", 0.0, 0.8333, 0.3339], ["H", 1.0, 0.3333, 0.3339], ["Ga", 0.0102, 0.5057, 0.9976], ["Ga", 0.1784, 0.8367, 0.9956], ["Ga", 0.9969, 0.9994, 0.9985], ["Ga", 0.1668, 0.3344, 0.0003], ["Ga", 0.336, 0.6683, 0.0029], ["Ga", 0.3305, 0.1665, 0.9997], ["Ga", 0.4965, 0.4988, 0.0008], ["Ga", 0.6645, 0.8353, 0.0013], ["Ga", 0.4989, 0.0004, 0.9996], ["Ga", 0.6641, 0.3312, 0.0029], ["Ga", 0.8369, 0.6707, 0.0051], ["Ga", 0.8353, 0.1645, 0.9989], ["N", 0.1696, 0.6716, 0.0135], ["N", 0.3342, 0.0028, 0.0133], ["N", 0.1626, 0.1649, 0.0129], ["N", 0.3332, 0.4993, 0.0157], ["N", 0.5015, 0.8374, 0.0147], ["N", 0.5008, 0.3339, 0.0134], ["N", 0.6675, 0.6669, 0.0131], ["N", 0.8328, 0.9988, 0.0147], ["N", 0.6688, 0.1681, 0.0124], ["N", 0.8349, 0.4999, 0.0113], ["N", 0.008, 0.8351, 0.0113], ["N", 0.9981, 0.3351, 0.0124], ["Ga", 0.1671, 0.6683, 0.0537], ["Ga", 0.3331, 0.9998, 0.0535], ["Ga", 0.1657, 0.1666, 0.0536], ["Ga", 0.3325, 0.4996, 0.0551], ["Ga", 0.5001, 0.8342, 0.0546], ["Ga", 0.4989, 0.3329, 0.0544], ["Ga", 0.6654, 0.6669, 0.0546], ["Ga", 0.8338, 0.0003, 0.0543], ["Ga", 0.6669, 0.1653, 0.0539], ["Ga", 0.8345, 0.4992, 0.0544], ["Ga", 0.0042, 0.8363, 0.0536], ["Ga", 0.9999, 0.3336, 0.0533], ["N", 0.0, 0.5, 0.0675], ["N", 0.1667, 0.8333, 0.0675], ["N", 0.0, 0.0, 0.0675], ["N", 0.1667, 0.3333, 0.0675], ["N", 0.3333, 0.6667, 0.0675], ["N", 0.3333, 0.1667, 0.0675], ["N", 0.5, 0.5, 0.0675], ["N", 0.6667, 0.8333, 0.0675], ["N", 0.5, 0.0, 0.0675], ["N", 0.6667, 0.3333, 0.0675], ["N", 0.8333, 0.6667, 0.0675], ["N", 0.8333, 0.1667, 0.0675], ["Ga", 0.0, 0.5, 0.1083], ["Ga", 0.1667, 0.8333, 0.1083], ["Ga", 0.0, 0.0, 0.1083], ["Ga", 0.1667, 0.3333, 0.1083], ["Ga", 0.3333, 0.6667, 0.1083], ["Ga", 0.3333, 0.1667, 0.1083], ["Ga", 0.5, 0.5, 0.1083], ["Ga", 0.6667, 0.8333, 0.1083], ["Ga", 0.5, 0.0, 0.1083], ["Ga", 0.6667, 0.3333, 0.1083], ["Ga", 0.8333, 0.6667, 0.1083], ["Ga", 0.8333, 0.1667, 0.1083], ["N", 0.1667, 0.6667, 0.1217], ["N", 0.3333, 1.0, 0.1217], ["N", 0.1667, 0.1667, 0.1217], ["N", 0.3333, 0.5, 0.1217], ["N", 0.5, 0.8333, 0.1217], ["N", 0.5, 0.3333, 0.1217], ["N", 0.6667, 0.6667, 0.1217], ["N", 0.8333, 1.0, 0.1217], ["N", 0.6667, 0.1667, 0.1217], ["N", 0.8333, 0.5, 0.1217], ["N", 0.0, 0.8333, 0.1217], ["N", 1.0, 0.3333, 0.1217], ["Ga", 0.1667, 0.6667, 0.1625], ["Ga", 0.3333, 1.0, 0.1625], ["Ga", 0.1667, 0.1667, 0.1625], ["Ga", 0.3333, 0.5, 0.1625], ["Ga", 0.5, 0.8333, 0.1625], ["Ga", 0.5, 0.3333, 0.1625], ["Ga", 0.6667, 0.6667, 0.1625], ["Ga", 0.8333, 1.0, 0.1625], ["Ga", 0.6667, 0.1667, 0.1625], ["Ga", 0.8333, 0.5, 0.1625], ["Ga", 0.0, 0.8333, 0.1625], ["Ga", 1.0, 0.3333, 0.1625], ["N", 0.0, 0.5, 0.1759], ["N", 0.1667, 0.8333, 0.1759], ["N", 0.0, 0.0, 0.1759], ["N", 0.1667, 0.3333, 0.1759], ["N", 0.3333, 0.6667, 0.1759], ["N", 0.3333, 0.1667, 0.1759], ["N", 0.5, 0.5, 0.1759], ["N", 0.6667, 0.8333, 0.1759], ["N", 0.5, 0.0, 0.1759], ["N", 0.6667, 0.3333, 0.1759], ["N", 0.8333, 0.6667, 0.1759], ["N", 0.8333, 0.1667, 0.1759], ["Ga", 0.0, 0.5, 0.2167], ["Ga", 0.1667, 0.8333, 0.2167], ["Ga", 0.0, 0.0, 0.2167], ["Ga", 0.1667, 0.3333, 0.2167], ["Ga", 0.3333, 0.6667, 0.2167], ["Ga", 0.3333, 0.1667, 0.2167], ["Ga", 0.5, 0.5, 0.2167], ["Ga", 0.6667, 0.8333, 0.2167], ["Ga", 0.5, 0.0, 0.2167], ["Ga", 0.6667, 0.3333, 0.2167], ["Ga", 0.8333, 0.6667, 0.2167], ["Ga", 0.8333, 0.1667, 0.2167], ["N", 0.1667, 0.6667, 0.23], ["N", 0.3333, 1.0, 0.23], ["N", 0.1667, 0.1667, 0.23], ["N", 0.3333, 0.5, 0.23], ["N", 0.5, 0.8333, 0.23], ["N", 0.5, 0.3333, 0.23], ["N", 0.6667, 0.6667, 0.23], ["N", 0.8333, 1.0, 0.23], ["N", 0.6667, 0.1667, 0.23], ["N", 0.8333, 0.5, 0.23], ["N", 0.0, 0.8333, 0.23], ["N", 1.0, 0.3333, 0.23], ["H", 0.3333, 1.0, 0.2513], ["H", 0.1667, 0.1667, 0.2513], ["H", 0.3333, 0.5, 0.2513], ["H", 0.5, 0.8333, 0.2513], ["H", 0.6667, 0.6667, 0.2513], ["H", 0.6667, 0.1667, 0.2513], ["H", 0.8333, 0.5, 0.2513], ["H", 0.0, 0.8333, 0.2513], ["H", 1.0, 0.3333, 0.2513], ["O", 0.3151, 0.9003, 0.8589], ["Si", 0.7516, 0.8322, 0.8961], ["Si", 0.5576, 0.1681, 0.6355], ["O", 0.3274, 0.9227, 0.6699], ["Sc", 0.4986, 0.765, 0.9316], ["O", 0.6607, 0.2234, 0.8956], ["O", 0.9648, 0.363, 0.8664], ["O", 0.5031, 0.0345, 0.7127], ["O", 0.6742, 0.6076, 0.6926], ["O", 0.5402, 0.3827, 0.6619], ["O", 0.2569, 0.5257, 0.7467], ["O", 0.5081, 0.7747, 0.7788], ["O", 0.1868, 0.374, 0.9634], ["Si", 0.7259, 0.5483, 0.7915], ["Sc", 0.4335, 0.4828, 0.8919], ["O", 0.4836, 0.2583, 0.7101], ["Si", 0.9827, 0.9849, 0.6539], ["O", 0.8508, 0.7698, 0.9048], ["Si", 0.3326, 0.5023, 0.9534], ["Si", 0.443, 0.7221, 0.8092], ["O", 0.8453, 0.6966, 0.8078], ["Si", 0.8566, 0.6324, 0.8955], ["O", 0.4696, 0.4939, 0.9636], ["O", 0.9838, 0.6335, 0.9122], ["O", 0.1931, 0.5191, 0.6719], ["O", 0.0807, 0.7156, 0.8292], ["O", 0.0982, 0.4775, 0.9123], ["Si", 0.6979, 0.342, 0.9185], ["O", 0.1074, 0.2753, 0.7682], ["O", 0.5838, 0.765, 0.6709], ["Sc", 0.768, 0.2618, 0.854], ["Sc", 0.4781, 0.0503, 0.8759], ["Si", 0.8366, 0.2588, 0.7298], ["O", 0.638, 0.4384, 0.8159], ["O", 0.4029, 0.1698, 0.6294], ["O", 0.5903, 0.7087, 0.9005], ["O", 0.5345, 0.0282, 0.6214], ["O", 0.1901, 0.6266, 0.866], ["O", 0.7595, 0.859, 0.7132], ["Si", 0.1184, 0.1463, 0.7541], ["Si", 0.3399, 0.9313, 0.7039], ["Si", 0.6746, 0.5334, 0.6635], ["O", 0.0754, 0.71, 0.6628], ["O", 0.7142, 0.4863, 0.9038], ["O", 0.3573, 0.2642, 0.8171], ["Si", 0.8785, 0.0216, 0.7097], ["Si", 0.2275, 0.7509, 0.8437], ["Sc", 0.9365, 0.9358, 0.8029], ["O", 0.9174, 0.6765, 0.6182], ["O", 0.4064, 0.8629, 0.9163], ["O", 0.6764, 0.3084, 0.6204], ["O", 0.2818, 0.7783, 0.7161], ["O", 0.0004, 0.0515, 0.6233], ["O", 0.8419, 0.3834, 0.9343], ["O", 0.7814, 0.9587, 0.9178], ["O", 0.814, 0.4867, 0.7762], ["Si", 0.8612, 0.3744, 0.7854], ["Si", 0.4133, 0.2228, 0.9351], ["O", 0.6334, 0.584, 0.7714], ["O", 0.8119, 0.5182, 0.6619], ["Si", 0.1178, 0.4686, 0.8784], ["O", 0.8287, 0.1276, 0.962], ["O", 0.9596, 0.0664, 0.6799], ["O", 0.8667, 0.6352, 0.8618], ["O", 0.5935, 0.1781, 0.6679], ["Si", 0.6796, 0.7725, 0.6444], ["O", 0.1029, 0.0472, 0.7797], ["Si", 0.6284, 0.7227, 0.7002], ["Si", 0.9503, 0.6024, 0.6431], ["Si", 0.3909, 0.2956, 0.6473], ["Si", 0.6981, 0.936, 0.8414], ["O", 0.474, 0.4336, 0.8544], ["O", 0.315, 0.7436, 0.8174], ["O", 0.379, 0.0722, 0.9202], ["O", 0.5395, 0.2222, 0.8499], ["O", 0.3918, 0.3155, 0.9126], ["O", 0.6453, 0.6125, 0.6371], ["Si", 0.1844, 0.8692, 0.6525], ["Si", 0.1693, 0.5052, 0.639], ["O", 0.8121, 0.3146, 0.8158], ["O", 0.3216, 0.1794, 0.9628], ["O", 0.2146, 0.8755, 0.6201], ["O", 0.9436, 0.965, 0.9621], ["O", 0.4893, 0.6537, 0.7193], ["O", 0.2556, 0.0149, 0.7115], ["Si", 0.1023, 0.4108, 0.7567], ["O", 0.0481, 0.5642, 0.9619], ["O", 0.6661, 0.8471, 0.9628], ["O", 0.0326, 0.4549, 0.7814], ["O", 0.0045, 0.3741, 0.7285], ["O", 0.2234, 0.8643, 0.9584], ["O", 0.4968, 0.9964, 0.962], ["O", 0.8063, 0.9957, 0.8159], ["O", 0.7985, 0.2462, 0.7626], ["Si", 0.9514, 0.7376, 0.8356], ["O", 0.1257, 0.3569, 0.6249], ["O", 0.3771, 0.3809, 0.6212], ["O", 0.2514, 0.2267, 0.7324], ["O", 0.6583, 0.8519, 0.6196], ["O", 0.8391, 0.8359, 0.6546], ["O", 0.2965, 0.6356, 0.6231], ["Sc", 0.2858, 0.6119, 0.7072], ["O", 0.6516, 0.0437, 0.8551], ["Si", 0.3661, 0.9424, 0.9402], ["Si", 0.5823, 0.1945, 0.701], ["Sc", 0.2966, 0.3888, 0.8311], ["O", 0.2894, 0.2303, 0.675], ["O", 0.2353, 0.4215, 0.8707], ["Si", 0.5042, 0.3291, 0.8338], ["O", 0.7757, 0.8962, 0.8657], ["O", 0.3814, 0.5511, 0.8059], ["O", 0.8073, 0.1155, 0.7153], ["O", 0.5819, 0.2981, 0.9437], ["O", 0.3632, 0.658, 0.9657], ["O", 0.1113, 0.9603, 0.6604], ["O", 0.9866, 0.05, 0.7344], ["Sc", 0.4686, 0.6014, 0.7618], ["Si", 0.8156, 0.9838, 0.9509], ["O", 0.0007, 0.8998, 0.8376], ["Si", 0.9992, 0.5157, 0.9303], ["Si", 0.3152, 0.1814, 0.7065], ["O", 0.016, 0.5101, 0.6278], ["O", 0.3587, 0.5548, 0.9218], ["O", 0.7359, 0.3001, 0.7131], ["O", 0.5581, 0.7883, 0.834]]}, "definitions": "The barrier for holes is the channel's valence edge less the insulator's, and that for electrons is the insulator's conduction edge less the channel's. By our own rule, the glass's valence edge passes over one filled level for every 20 anions, which in oxides usually puts it 0.2 to 0.7 eV under the highest, and with nitrogen can put it further. Its conduction edge passes over up to as many empty levels that are spread over fewer than ten atoms.", "run_times": ["r²SCAN and HSE06 on the channel's crystal (4 atoms): 11 s on 16 vCPUs (Intel Xeon).", "melt, quench and vibrations of the glass with PET-MAD, 6 runs (116 atoms): 1,742 to 3,213 s each on 4 vCPUs (AMD EPYC, Intel Xeon).", "r²SCAN relaxation of the glass in the DFT code, 6 runs (116 atoms): 104 to 599 s each on 16 vCPUs (AMD EPYC, Intel Xeon).", "levels of the glass in the DFT code, once with HSE06 and twice with dielectric-dependent PBE0, 6 runs (116 atoms): 260 to 508 s each on 16 vCPUs (AMD EPYC, Intel Xeon).", "melt and quench of the insulator on the channel with PET-MAD, 10 runs (293 atoms): 1,412 to 2,044 s each on 16 vCPUs (AMD EPYC).", "r²SCAN relaxation of the stack in the DFT code, 10 runs (383 atoms): 265 to 794 s each on 16 vCPUs (AMD EPYC, Intel Xeon)."]}